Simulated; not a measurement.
{"formula": "Pt2Te3", "space_group": "R-3m", "property": "orbital make-up of the electronic states", "method": {"name": "r²SCAN+rVV10, with Löwdin's projections of the states", "program": "our DFT code", "known_error": "In our tests on 61 crystals, our DFT code and VASP agreed within 0.05 eV on a centre and 1 point on a share nine times in ten, but another choice of orbitals often changes a share by 10 to 60% of itself, and typically moves a centre by 0.1 eV, or by 0.3 for an early metal's d and 0.7 for a metal's p."}, "notes": ["Our DFT code projects the states on free atoms' orbitals, made orthogonal by Löwdin's method, and our own script averages over energy, so counts and shares are approximate.", "A shell's centre is the mean energy of the middle 80% of its filled states, over all its element's atoms, and its marks are the means around their 10% and 90% points. Its count includes its share of the bonds, so a formally empty shell has one too.", "Energies are from the Fermi level, and states are counted down to −12 eV, or −17 for Te 5s and Te 5p. A shell may have gaps between its marks, so its centre is a mean and needn't be a level. Weight in a distant band can pull a mark far out, and the centre too.", "Densities of states are of both spins, and are converged to about 5%, except beside narrow peaks and in dips. Those at the Fermi level are averaged over about 0.1 eV, so beside a steep edge they take in its tail.", "The rest of the states lies in shells that aren't named, such as most elements' outer s, or in no orbital, as between the atoms. Most metals' empty p shells aren't projected on, so their neighbours' counts and shares take in part of that weight.", "These states are calculated without spin–orbit coupling, which would split Pt 5d and Te 5p."], "values": {"filled_shells": {"Pt 5d": {"electrons_per_atom": 8.8, "centre_eV": -3.89, "lower_mark_eV": -5.8, "upper_mark_eV": -1.9}, "Te 5s": {"electrons_per_atom": 1.9, "centre_eV": -11.93, "lower_mark_eV": -13.2, "upper_mark_eV": -6.4}, "Te 5p": {"electrons_per_atom": 4.1, "centre_eV": -3.83, "lower_mark_eV": -6.5, "upper_mark_eV": -1.0}}, "states_at_the_fermi_level_per_eV_per_atom": 0.26, "mean_states_per_eV_per_atom_in_ranges_from_the_fermi_level": {"−1.5 to 0 eV": 0.43, "−0.3 to 0 eV": 0.29, "0 to 0.3 eV": 0.24, "0 to 1.5 eV": 0.46}, "shares_at_the_fermi_level_percent": {"Te 5p": 65, "Pt 5d": 24, "Te 5s": 3, "the rest": 8}, "states_at_the_fermi_level_per_eV_per_atom_of_its_element": {"Pt 5d": 0.16, "Te 5s": 0.015, "Te 5p": 0.28}}, "structure": {"cell": {"a": 4.012, "c": 51.652}, "sites": [["Pt", "6c", 0, 0, 0.0513], ["Pt", "6c", 0, 0, 0.1526], ["Te", "6c", 0, 0, 0.2551], ["Te", "6c", 0, 0, 0.3584], ["Te", "6c", 0, 0, 0.4625]], "relaxed_in": "r²SCAN+rVV10", "starting_structure": "a measured one from the Crystallography Open Database"}, "ground_state": {"method": "r²SCAN+rVV10", "program": "our DFT code", "energy_above_hull_meV_per_atom": 0, "magnetic_order": "none"}, "notes_on_the_results": {"notes": ["Within 1.5 eV of the Fermi level the density of states, per eV and atom and averaged over about 0.1 eV, is highest (0.70) at +0.65 eV. Within 1.5 eV of the Fermi level it is lowest (0.24) at +0.20 eV."]}, "run_times": {"this_property": ["Our DFT code, r²SCAN+rVV10 single point with density of states (10 atoms, 10×10×10 k-mesh, 19×19×19 k-mesh for the density of states): 55 s on 16 vCPUs (AMD EPYC)."]}}